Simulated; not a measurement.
{"step": "NH3* + Cl* → NH2* + HCl*", "face": "C54-TiSi₂(131)", "about": "Part of a network of reactions for the thermal atomic layer deposition of TiSi2 on itself. The slab was cut from the crystal at rev-vdW-DF2's lattice (a = 4.805, b = 8.267, c = 8.541 Å), and is 7.5 Å thick, with its lowest 50% of atoms held and Si and Ti outermost. In rev-vdW-DF2 its surface energy is 10% above that of the lowest face that was tried, (111), at chemical potentials midway between those of the film's equilibria with its two neighbouring solids. In rev-vdW-DF2's tests of this slab with Cl, CO and an adatom, a finer k-mesh than the energies' moved an energy of adsorption by up to 0.01 eV (0.8%), a wider cell (where the site was the same) by 0.008 eV (0.5%), and more held layers by 0.01 eV (0.7%), where the percentages are of those energies' mean size. By rev-vdW-DF2's static energies this ending would take up more Si even at the film's Si-poor limit, so a lone fragment here binds to a face that would probably be partly covered. The film is taken to be this form of the crystal, though it may grow in another, or be amorphous.", "method": "Plane-wave PAW DFT in our DFT code. rev-vdW-DF2 made the structures and vibrations, from starts that learned potentials proposed, and r²SCAN+rVV10, optB88-vdW and RPBE are single points on those structures. optB88-vdW is close kin to rev-vdW-DF2, so their agreement shows little, and RPBE has no dispersion, so it binds large fragments too weakly. A star marks what is adsorbed. Each fragment is alone in its cell on a clean face, where a film that grows is crowded and rough. Energies are electronic, with no zero-point energy unless they say so. The slab is Ti24Si48, with its lowest 36 atoms held, in a cell of 1.11 nm² by 25 Å, with a dipole correction. Its k-mesh is 2×2 shifted for structures and 3×3 shifted for energies, which are extrapolated from a Gaussian smearing of 0.2 eV. Each energy had a search for lower electronic states. rev-vdW-DF2's also tested for a magnet, and the other methods have spin only where it found one. Wavenumbers are with the slab held still, so by the reduced mass the stretch of a bond to one of its atoms is too low, by up to about half where that atom is much the lighter. Reactants and products are each at their lowest found, and apart, from runs that aren't among those timed here. Atoms count as bonded within 1.22 times the sum of their covalent radii plus 0.1 Å, and hollows of different stacking aren't told apart.", "search": "The learned potential PET-MAD began 18 scans and 40 guesses with the bonds half made, and refined the lowest, which it also tried at 24 other places. Another learned potential climbed from 32 copies of the lowest tops. DFT tried 2 of the lowest paths, and a lower one may exist. Moves between sites and conformers are taken to be faster than the step. One calculator jumped between all these structures, which is the likely cause of any warning on its trajectory's energy.", "known_errors": ["Against 15 barriers of small molecules on Ru, Rh, Ir and NiAl, derived from measurements (three are those of functionals that match molecular beams, one of them RPBE), the mean absolute error was 0.41 eV (46% of the mean size) in rev-vdW-DF2, 0.50 (55%) in r²SCAN+rVV10, 0.35 (39%) in optB88-vdW and 0.16 (18%) in RPBE. On average rev-vdW-DF2 put the 7 from the gas 0.56 eV (77%) too low, the 5 splittings on the surface 0.29 eV (31%) too low and the 3 recombinations 0.28 eV (22%) too high. In rev-vdW-DF2, 29 differences between them of over 0.2 eV (0.87 on average) were 58% off, and 86% had the right sign. So rev-vdW-DF2 missed our pass mark (0.2 eV and 25%, with differences under 50% off and 85% right in sign). RPBE met it. Trends between faces are barely tested. No measured case had a halogen, a precursor or a large ligand, or was on Mo or a silicide.", "A random 162 steps were searched again on PET-MAD alone, about three times as hard and from another seed. In rev-vdW-DF2 its top was over 0.1 eV lower (about 14% of a typical barrier) in 24, and that much higher in 11. Only 10 of the lower ones were converged saddles that lead to the products, and those were at most 0.5 eV lower.", "As a test of the program alone, VASP made r²SCAN+rVV10 single points on the same structures for 1099 steps of smaller fragments without spin. Its barriers differed from our DFT code's by a mean 0.004 eV (0.6% of their mean size), and by at most 0.03."], "outcome": "The top is a saddle that was converged on DFT's forces, with a negative curvature along its mode. DFT relaxations from its two sides gave the structures before and after it. Those could stop at 0.05 eV/Å, so either may be a shelf and no true minimum.", "top_above_the_reactants_eV": {"rev-vdW-DF2": 2.18, "r²SCAN+rVV10": 2.34, "optB88-vdW": 2.22, "RPBE": 2.35, "range": "0.17 eV, 7% of their mean size (0.16 eV without RPBE)"}, "rates": {"about": "By transition-state theory, at kT/h over the highest in free energy of the top and the two sides, with no tunnelling, diffusion or count of equivalent paths. Where two fragments meet, a constant is per site, and is to be multiplied by both coverages. The adsorbate's atoms vibrate harmonically on a rigid slab, with imaginary modes and those under 50 cm⁻¹ raised to that, which understates the entropy of what is loosely bound.", "°C": [200, 300, 400], "forward": {"rev-vdW-DF2_zero_point_change_to_the_top_eV": -0.14, "rev-vdW-DF2_prefactor_over_the_top_at_300_°C_per_s": "6.4e+11", "log10_rate_constant_per_s": {"rev-vdW-DF2": [-10.0, -6.2, -3.5], "r²SCAN+rVV10": [-11.7, -7.6, -4.7], "optB88-vdW": [-10.4, -6.5, -3.7], "RPBE": [-11.8, -7.7, -4.7], "range": [1.8, 1.5, 1.2], "range_without_RPBE": [1.7, 1.4, 1.2]}}}, "in_rev-vdW-DF2": {"apart": {"NH3*": "N to 1 Ti", "Cl*": "Cl to 1 Ti", "NH2*": "N to 1 Si and 1 Ti"}, "along_the_path": {"before": {"eV_against_the_top_on_the_structures_mesh": -1.78, "parting_N1–H4_Å": 1.03, "forming_H4–Cl5_Å": 2.35, "bonded": "N to 1 Ti; Cl to 1 Ti"}, "top": {"eV_against_the_top_on_the_structures_mesh": 0.0, "parting_N1–H4_Å": 2.17, "forming_H4–Cl5_Å": 1.31, "bonded": "N to 2 Ti; Cl to 1 Ti"}, "after": {"eV_against_the_top_on_the_structures_mesh": -0.04, "parting_N1–H4_Å": 2.8, "forming_H4–Cl5_Å": 1.31, "bonded": "N to 2 Ti; Cl to 1 Ti"}}, "at_the_top": {"bonds_to_the_slab_Å": {"N1–Ti(s)": [2.17, 2.24], "Cl5–Ti(s)": [2.72]}, "own_bonds_Å": {"N1–H2": 1.03, "N1–H3": 1.03, "H4–Cl5": 1.31}, "bader_charge_e": -0.63, "bader_charges_e": {"N1": -1.26, "H2": 0.33, "H3": 0.33, "H4": 0.31, "Cl5": -0.33}, "work_function_eV": {"clean": 4.38, "with_it": 3.98}, "d_band_centre_of_the_bonded_atoms_when_clean_eV": 1.09, "largest_move_of_a_slab_atom_Å": 0.23, "wavenumbers_cm-1": "362i 51 102 105 203 311 333 403 596 679 733 1476 2586 3299 3389", "structure_Å": "N1 0.00 0.00 1.42; H2 -0.82 -0.45 1.84; H3 0.78 -0.09 2.09; H4 -0.10 1.63 2.85; Cl5 0.05 2.89 2.52; Ti(s) 0.68 -1.06 -0.42; Ti(s) -0.16 1.70 0.09"}}, "notes": ["HCl* has no energy, as it relaxed to Cl* + H*."], "doubts": ["Some of these results are doubtful; see the notes after them."], "notes_on_the_results": {"doubts": ["No minimum was found for HCl on this face, so the barrier leaves out the products. With HCl as a gas they lie 2.36 eV above the reactants in rev-vdW-DF2, and 0.17 eV above this top, so freeing it takes at least that much more."]}, "run_times": ["a search for a fragment's poses with the learned potential PET-MAD (76 atoms): 159 s on 16 vCPUs (Intel Xeon).", "a search for a step's saddles with the learned potential PET-MAD (77 atoms): 1,853 s on 16 vCPUs (Intel Xeon).", "rev-vdW-DF2 search for a saddle and its ends in our DFT code, with the learned potential PET-MAD choosing the steps (77 atoms): 4,188 s on 16 vCPUs (Intel Xeon).", "rev-vdW-DF2 relaxation of a slab in our DFT code (72 atoms): 31 s on 16 vCPUs (AMD EPYC).", "rev-vdW-DF2 single point on a slab in our DFT code, with a search for lower electronic states, 3 runs (72 to 77 atoms): 14 to 344 s each on 16 vCPUs (AMD EPYC).", "r²SCAN+rVV10 single point on a slab in our DFT code, with a search for lower electronic states, 2 runs (72 to 77 atoms): 102 to 104 s each on 16 vCPUs (AMD EPYC).", "optB88-vdW single point on a slab in our DFT code, with a search for lower electronic states, 2 runs (72 to 77 atoms): 28 to 31 s each on 16 vCPUs (AMD EPYC).", "RPBE single point on a slab in our DFT code, with a search for lower electronic states, 2 runs (72 to 77 atoms): 29 to 40 s each on 16 vCPUs (AMD EPYC, Intel Xeon).", "searches for saddles and their ends with a learned potential, and not DFT (77 atoms): 36 s on one shared H100.", "rev-vdW-DF2 force constants of an adsorbate by finite differences in our DFT code (77 atoms): 753 s on 16 vCPUs (Intel Xeon)."]}